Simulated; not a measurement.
{"formula": "C11H11N3O2", "space_group": "P-1", "property": "effective masses", "method": {"name": "r²SCAN+rVV10 without spin–orbit coupling or phonons, as the bare bands' conductivity masses, averaged over each edge's carriers at 300 K", "program": "The DFT code and BoltzTraP2 26.3.1"}, "notes": ["A carrier's mass is the harmonic mean over directions.", "The distance to the next band is the least at one k-point, among the states within 0.1 eV of the edge.", "A density-of-states mass gives the effective density of states at 300 K, and can lie under the conductivity mass where a band isn't parabolic.", "Coordinates of k are in the reciprocal axes of the conventional cell."], "caution": "The crystal's structure or ground state is in some doubt; see the notes after the results.", "structure": {"cell": {"a": 6.871, "b": 7.81, "c": 9.827, "alpha": 101.83, "beta": 94.1, "gamma": 102.09}, "sites": [["C", "2i", 0.0099, 0.2838, 0.0656], ["C", "2i", 0.0761, 0.7237, 0.8087], ["C", "2i", 0.0996, 0.8807, 0.7544], ["C", "2i", 0.1311, 0.5741, 0.7341], ["C", "2i", 0.1726, 0.8822, 0.6291], ["C", "2i", 0.2059, 0.5772, 0.6061], ["C", "2i", 0.2286, 0.7318, 0.5456], ["C", "2i", 0.2964, 0.7419, 0.4141], ["C", "2i", 0.3082, 0.89, 0.3557], ["C", "2i", 0.3737, 0.0523, 0.1724], ["C", "2i", 0.4328, 0.7455, 0.1473], ["H", "2i", 0.0614, 1.0005, 0.8125], ["H", "2i", 0.1145, 0.4529, 0.7733], ["H", "2i", 0.1887, 1.0046, 0.5919], ["H", "2i", 0.2673, 1.0118, 0.4076], ["H", "2i", 0.2685, 0.0163, 0.0765], ["H", "2i", 0.3066, 0.6284, 0.1159], ["H", "2i", 0.3332, 0.1578, 0.248], ["H", "2i", 0.3392, 0.6265, 0.3556], ["H", "2i", 0.4456, 0.2892, 0.7942], ["H", "2i", 0.4866, 0.7836, 0.0539], ["H", "2i", 0.4758, 0.8977, 0.8532], ["O", "2i", 0.2268, 0.2851, 0.5992], ["O", "2i", 0.3091, 0.3943, 0.4212], ["N", "2i", 0.0825, 0.2887, 0.963], ["N", "2i", 0.2505, 0.4105, 0.538], ["N", "2i", 0.3709, 0.8965, 0.2315]], "relaxed_in": "r²SCAN+rVV10", "starting_structure": "a measured one from the Crystallography Open Database"}, "values": {"electron_mass_mₑ": 7.3, "electron_masses_by_direction_mₑ": {"at 7° from a": 3.3, "at 20° from the normal to the ac plane": 12, "at 6° from the normal to the ab plane": 38}, "electron_density_of_states_mass_mₑ": 6.1, "effective_density_of_conduction_states_at_300_K_per_cm3": 3.8e+20, "conduction_bottom_at": "zone-boundary point k = (0, 0.5, −0.5)", "distance_to_the_next_conduction_band_eV": 0.3, "hole_mass_mₑ": 3.3, "hole_masses_by_direction_mₑ": {"at 7° from [110]": 1.6, "at 12° from [101]": 5.7, "at 20° from [1−1−1]": 9.2}, "hole_density_of_states_mass_mₑ": 3.8, "effective_density_of_valence_states_at_300_K_per_cm3": 1.9e+20, "valence_top_at": "Γ", "distance_to_the_next_valence_band_eV": 0.26}, "ground_state": {"method": "r²SCAN+rVV10", "program": "dft", "energy_above_hull_meV_per_atom": 351, "magnetic_order": "none"}, "notes_on_the_results": {"notes": ["The remaining notes are on the crystal's structure and ground state.", "Its volume ends 7% smaller than in the measured structure from which it began. The calculation leaves out thermal and zero-point expansion.", "In our tests on crystals of molecules, so narrow a gap in r²SCAN+rVV10 was typically 25 to 40% narrower than HSE06's, which may itself be too narrow."], "on_the_method": {"known_error": "We have no test on crystals of molecules or on bands as narrow as its electrons' and holes', whose masses depend strongly on the functional, and whose real carriers often hop as small polarons."}}, "run_times": {"this_property": ["r²SCAN+rVV10 single point with band energies, 5 runs (54 atoms, 24 k-points): from 12 s (bands at 43 k-points) to 47 s (bands at 320 k-points) on 16 vCPUs, summing to 2.4 min.", "BoltzTraP2, band interpolation and Boltzmann transport (54 atoms, 4 bands, 372 irreducible k-points): 5 s on 4 vCPUs (AMD EPYC).", "Together these used 39 vCPU-minutes."]}}